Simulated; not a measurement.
{"formula": "Mn6CoRh", "space_group": "P4/mmm", "property": "relaxed structure and formation energy", "method": {"name": "r²SCAN", "program": "dft", "known_error": "On magnetic metals in our tests, it missed measured formation enthalpies by 0.08 eV per atom and volumes by 2% on average. Its competing phases and elements may have used any of our builds. Put on one zero, their energies agreed within 0.13 meV per atom in nine of ten, but about one magnetic run in fifty ended in another state."}, "notes": ["A learned potential took the relaxation's first steps, and DFT finished it. No distortion of lower symmetry was looked for, except any that an order of spins or orbitals brings, so the crystal may be unstable against one.", "The hull is built from a list of measured and predicted phases of these elements, in the same method. Most of those were relaxed by a learned potential and then loosely by DFT, which in a few left the potential's cell as it was.", "In our tests the cohesive energies of 22 transition metals missed by 0.4 eV per atom on average, and a compound carries its elements' errors in proportion.", "The states at the Fermi level are averaged over about 0.1 eV.", "A label such as Mn1 counts that element's sites, in the structure's order.", "The formation energy is relative to antiferromagnetic δ-Mn (lower in r²SCAN than its usual form), ferromagnetic fcc Co (lower in r²SCAN than its usual form) and fcc Rh.", "Our list of phases has no other structure of this formula, so none was compared.", "r²SCAN puts the magnetic metals Cr, Fe and Co too low in energy beside many of their compounds, so one that has been made can seem unstable, most of all where that element is among its competing phases. In our tests, the formation energies of CoSb, Co₂P, Zr₂Co, HfCo₂, FeGe, FeSi and Cr₃Si lay about 0.1 to 0.2 eV per atom above measured ones, but those of Pt's alloys with Cr or Fe (CrPt₃, FePt, FePt₃ and Fe₃Pt) lay about as far below.", "r²SCAN can give a metal moments that are too large, or that the real one lacks, and can choose the wrong order.", "r²SCAN's large moments on Mn made several metals' volumes over 5% too large in our tests."], "structure": {"cell": {"a": 3.895, "c": 7.061}, "sites": [["Mn", "1a", 0, 0, 0], ["Mn", "1b", 0, 0, 0.5], ["Mn", "4i", 0, 0.5, 0.2402], ["Co", "1c", 0.5, 0.5, 0], ["Rh", "1d", 0.5, 0.5, 0.5]], "relaxed_in": "r²SCAN", "before_relaxation": {"source": "a calculated one from the Alexandria database", "space_group": "P4/mmm", "cell": {"a": 3.641, "c": 7.189}, "sites": [["Mn", "1a", 0, 0, 0], ["Mn", "1b", 0, 0, 0.5], ["Mn", "4i", 0, 0.5, 0.2389], ["Co", "1c", 0.5, 0.5, 0], ["Rh", "1d", 0.5, 0.5, 0.5]]}}, "values": {"formation_energy_eV_per_atom": -0.201, "energy_above_hull_meV_per_atom": 50, "cohesive_energy_eV_per_atom": 3.89, "band_gap_eV": 0.0, "states_at_fermi_level_per_eV_per_atom": 0.48, "unenhanced_sommerfeld_coefficient_mJ_per_K2_per_mol_of_atoms": 1.12, "density_g_per_cm3": 7.62, "volume_Å3_per_atom": 13.39, "magnetic_order": "ferrimagnetic", "kind_of_order_is_decided_in_this_method": true, "net_moment_μB_per_formula_unit": 8.01, "dimensions_of_bonding": 3, "is_polar": false, "nearest_neighbours_Å": {"Mn–Co": 2.58, "Mn–Mn": 2.58, "Mn–Rh": 2.68}, "neighbours": {"Mn1": "8 Mn at 2.58 Å and 4 Co at 2.75 Å [cuboctahedron]", "Mn2": "8 Mn at 2.68 Å and 4 Rh at 2.75 Å [cuboctahedron]", "Mn3": "8 Mn (2 at 2.58, 2 at 2.68 and 4 at 2.75 Å), 2 Co at 2.58 Å and 2 Rh at 2.68 Å [cuboctahedron]", "Co": "12 Mn (8 at 2.58 and 4 at 2.75 Å) [cuboctahedron]", "Rh": "12 Mn (8 at 2.68 and 4 at 2.75 Å) [cuboctahedron]"}, "shortest_distances_of_other_pairs_Å": {"Co–Rh": 3.53, "Co–Co": 3.9, "Rh–Rh": 3.9}, "lowest_mixture_of_other_formulas": [{"formula": "Mn3Rh", "space_group": "Pm-3m", "share_of_atoms": 0.5, "formation_energy_eV_per_atom": -0.331, "structure_is_from": "the Materials Project"}, {"formula": "Mn2Co", "space_group": "I4/mmm", "share_of_atoms": 0.375, "formation_energy_eV_per_atom": -0.227, "structure_is_from": "our own calculations"}, {"formula": "Mn", "share_of_atoms": 0.125}], "energy_above_that_mixture_meV_per_atom": 50}, "notes_on_the_results": {"notes": ["The relaxed crystal is itself among the listed phases, one from Alexandria."]}, "run_times": {"relaxation_and_ground_state": ["The learned potential PET-OMat, first guess at the structure, which DFT may not use (8 atoms): 8 s on 4 vCPUs (AMD EPYC).", "r²SCAN single point, 44 runs (spin-polarised): from 8 s (8 atoms, 96 k-points) to 56 s (8 atoms, 384 k-points, light settings) on 4 vCPUs (AMD EPYC), summing to 17 min.", "r²SCAN single point, 9 runs (spin-polarised): from 16 s (16 atoms, 192 k-points, light settings) to 44 s (16 atoms, 243 k-points, light settings) on 16 vCPUs (AMD EPYC), summing to 4.2 min.", "r²SCAN relaxation, 10 runs (spin-polarised): from 10 s (8 atoms, 384 k-points, 2 steps) to 53 s (16 atoms, 150 k-points, 9 steps) on 16 vCPUs (AMD EPYC), summing to 3.9 min.", "r²SCAN single point with band energies (8 atoms, 810 k-points, bands at 205 k-points, spin-polarised): 16 s on 16 vCPUs (AMD EPYC).", "Together these used 3.4 vCPU-hours."]}}